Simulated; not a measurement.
{"formula": "Cr2CoRu", "space_group": "Pmmm", "property": "magnetic ordering temperature, exchange couplings and magnons", "method": {"name": "r²SCAN linear response, with a classical Monte Carlo", "program": "The DFT code and UppASD 6.0.2"}, "notes": ["These values belong to the calculated collinear order, which may well not be the real one, and another order would have others.", "The spins are turned slightly, with all the electrons free to relax, and the energy is mapped on E = −Σ J e·e over pairs of unit vectors, so a positive J favours parallel spins.", "The Curie–Weiss temperature is much rougher than an ordering temperature, and can have the wrong sign where couplings compete.", "A coupling's neighbours are the number of such pairs that an atom of its first site has, on average.", "An element's sites are numbered as they come in the structure.", "The remaining notes are on the crystal's structure and ground state.", "r²SCAN puts the magnetic metals Cr, Fe and Co too low in energy beside many of their compounds, so one that has been made can seem unstable, most of all where that element is among its competing phases.", "r²SCAN can give a metal moments that are too large, or that the real one lacks, and can choose the wrong order.", "r²SCAN's large moments on Cr made several metals' volumes over 5% too large in our tests."], "caution": "Some of these results are doubtful; see the notes after them.", "values": {"curie_temperature_K": 1570, "mean_field_temperature_K": 2240, "curie_weiss_temperature_K": -1630, "model_keeps_the_order": true, "magnon_bandwidth_meV": 647, "spin_wave_stiffness_meV_Å2": 1470, "exchange_stiffness_pJ_per_m": 34, "mean_spins_with_what_they_induce_μB": {"Cr1": 2.61, "Cr2": 2.22, "Co": 2.55}, "chief_couplings": [{"pair": "Cr1–Cr2", "distance_Å": 2.53, "neighbours": 4, "spins": "opposed", "J_meV": -130.1}, {"pair": "Cr1–Cr2", "distance_Å": 4.91, "neighbours": 8, "spins": "opposed", "J_meV": -11.1}, {"pair": "Cr1–Cr2", "distance_Å": 4.91, "neighbours": 4, "spins": "opposed", "J_meV": -3.3}, {"pair": "Cr1–Co", "distance_Å": 2.57, "neighbours": 4, "spins": "parallel", "J_meV": 19.3}, {"pair": "Cr1–Co", "distance_Å": 4.84, "neighbours": 8, "spins": "parallel", "J_meV": -9.0}, {"pair": "Cr2–Co", "distance_Å": 2.94, "neighbours": 4, "spins": "opposed", "J_meV": 5.1}, {"pair": "Cr2–Co", "distance_Å": 4.17, "neighbours": 8, "spins": "opposed", "J_meV": -4.1}, {"pair": "Cr1–Cr1", "distance_Å": 2.97, "neighbours": 2, "spins": "parallel", "J_meV": -65.9}, {"pair": "Cr2–Cr2", "distance_Å": 2.97, "neighbours": 2, "spins": "parallel", "J_meV": 13.9}, {"pair": "Cr2–Cr2", "distance_Å": 4.21, "neighbours": 2, "spins": "parallel", "J_meV": -24.2}, {"pair": "Co–Co", "distance_Å": 2.97, "neighbours": 2, "spins": "parallel", "J_meV": 17.2}]}, "structure": {"cell": {"a": 2.965, "b": 4.102, "c": 4.209}, "sites": [["Cr", "1a", 0, 0, 0], ["Cr", "1f", 0.5, 0.5, 0], ["Co", "1d", 0.5, 0, 0.5], ["Ru", "1g", 0, 0.5, 0.5]], "relaxed_in": "r²SCAN", "starting_structure": "a calculated one from the Alexandria database"}, "ground_state": {"method": "r²SCAN", "program": "dft", "energy_above_hull_meV_per_atom": 159, "magnetic_order": "ferrimagnetic", "kind_of_order_is_decided_in_this_method": null}, "notes_on_the_results": {"notes": ["In this calculation it is a metal. The moment on Ru (0.70 μB) counts as induced, and not as a spin. Induced moments are by Hirshfeld's partitioning.", "All of one atom's couplings add up to: Cr1 +528, Cr2 +643, Co +122 meV. In such a sum each counts as positive where it favours this order. The model fades them out between 12 and 24 Å, and each sum is of the faded ones, though the chief couplings are given whole. In the model, parallel spins lie 436 meV per spin above this order, with the structure held.", "In the model this order is stable against every small turn, so no spiral, canting or other order lies lower.", "Couplings that oppose this order cancel 34% of those that favour it. The Monte Carlo's figure is sensitive to errors in that share. In a ferrimagnet the Curie–Weiss temperature describes only the susceptibility far above the transition, and says little about the transition itself.", "The magnons are from linear spin-wave theory without anisotropy. Their stiffness is the geometric mean of three principal values that run from 1300 to 1800 meV Å². The higher magnons would be broadened by the electrons' spin flips.", "The response is on a k-mesh of 1,728 points, with a smearing of 0.1 eV.", "A metal's distant couplings converge slowly. In our test on 142 metals of up to 16 atoms, by the force theorem, a k-mesh 1.5 times as fine, with the couplings faded out by 36 Å, changed the mean-field temperature by a median 1%. It changed those stiffnesses and magnon speeds that we would give as values by a median 3%, and one in ten by over 14%, and it reversed the order's stability against small turns in 9 of the metals.", "The remaining notes are on the crystal's structure and ground state.", "Whether the kind of order is decided isn't given, since it didn't pass our checks.", "The crystal's relaxation moved far from the starting structure.", "The crystal's relaxation began in space group P4/mmm with 4 atoms in the primitive cell, and didn't keep that symmetry.", "The ground state leaves out spin–orbit coupling, which is strong on Ru, and can change or remove the moments, and with them the order and any gap."]}, "run_times": {"this_property": ["r²SCAN single point (4 atoms, 280 k-points, spin-polarised, light settings): 5 s on 4 vCPUs (Intel Xeon).", "r²SCAN single point with exchange couplings (4 atoms, 1,728 k-points, spin-polarised): 17 min on 4 vCPUs (Intel Xeon).", "UppASD, classical Heisenberg Monte Carlo temperature scan with the model's ground state and spin waves (3 spins and 5,124 couplings per cell, supercells of some thousands of spins): 12 min on 4 vCPUs (AMD EPYC).", "Together these used 1.9 vCPU-hours."]}}